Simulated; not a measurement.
{"material": "amorphous Ga₂Hf₂O₇ on Si₃Ge", "family": "amorphous insulators on silicon, germanium and other cubic channels", "design": {"channel": "Si3Ge", "host": "Hf", "guest": "Ga", "share": 0.5, "nitrogen": 0}, "what": "one periodic stack of amorphous Ga₂Hf₂O₇ and Si₃Ge(001), with two interfaces", "formula": "Ga22Hf22Ge24O93Si64", "method": "A stack is periodic, with two abrupt interfaces on Si₃Ge(001), and has no native oxide, interlayer, hydrogen or fixed charge. The insulator has just enough extra anions to take the electrons of the faces' cut bonds. The channel is an unstrained, ordered cell of eight atoms, and not a random alloy. The insulator was melted and quenched between the faces by the learned potential PET-MAD, with every mass set to 25 u, under restraints that keep the channel whole, its back bonds free of anions, the anions apart and the film unpolarised. Then r²SCAN relaxed it for up to about eight steps at one k-point, with the channel's inner planes held, and lined up the two sides by the potentials at their atoms. The insulator's edges are medians over 6 cells of the glass alone, which PET-MAD quenched and r²SCAN relaxed. They are from PBE0 with 1/ε∞ of exact exchange, in one snapshot of PET-MAD's zero-point and 300 K vibrations. The channel's edges are HSE06's at r²SCAN's lattice, with the valence edge raised as spin–orbit coupling raises r²SCAN's. The code is our DFT code, but for the channel's lattice and spin–orbit shift and the glass's ε∞, which are VASP's.", "check_against_measurements": {"summary": "This method failed its check, against internal photoemission from one group on 12 channels and photoemission from seven groups on silicon. Between channels, a change in the insulator's conduction edge over the channel's valence edge was 0.68 eV off (root mean square), where 0.5 was allowed and predicting no change gives 0.70. A change of insulator was 0.69 eV off for electrons, against 0.64, and 0.87 for holes, against 0.92. Without silica, both were about twice as far off as predicting no change. Against internal photoemission, the conduction edges of insulators other than silica lay 0.5 eV too low on silicon, on average, and 0.5 eV too high on germanium. Barriers for holes were 0.7 eV too high on average, and Al₂O₃'s and HfO₂'s on silicon 0.9 to 2.3 eV too high. Nine of the alloy channels weren't compared, SiGe among them. The channel's gap, which the barrier for electrons subtracts, is unchecked, as are the density, the permittivity and the bonds.", "properties": {}}, "caveats": ["The potential feels no long-range field, and it sets where the ions near the interface end up, and so the interface's dipole. Melting eight pairs again in r²SCAN moved their mean barriers by up to 0.7 eV, and the standard errors leave that out.", "A stack has a gap if r²SCAN gives it over 0.3 eV at its one k-point. The others are averaged in, and the mean is unsound if they are the majority.", "By our own rule, a cell is partly crystallised if its cations' strongest Bragg peak is over half a perfect crystal's. Glassy ones have 0.15 to 0.4 of it, and some lie between.", "The hybrid's gaps of these glasses can miss those of real films by about 2 eV either way. Silica's is 9.9 eV against a measured 8.9 (Afanas'ev and Stesmans, 2000)."], "against_photoemission": "This very pair wasn't compared. In the check's Al₂Hf₂O₇ on Si, the insulator's conduction edge over the channel's valence edge is 0.76 eV below one group's measured value, and the barrier for holes is 1.77 eV above one group's measured value. In the check's HfO₂ on Si, the insulator's conduction edge over the channel's valence edge is 0.65 eV below the median of 3 series of measurements (whose values span 0.1 eV), and the barrier for holes is 1.12 eV above the median of 6 series of measurements (whose values span 0.6 eV). In the check's Hf₀.₇Si₀.₃O₂ on Si, the insulator's conduction edge over the channel's valence edge is 0.37 eV below the median of 2 series of measurements (whose values span 0.5 eV), and the barrier for holes is 1.20 eV above the median of 2 series of measurements (whose values span 0.6 eV). In the check's Hf₀.₉Si₀.₁O₂ on Si, the insulator's conduction edge over the channel's valence edge is 0.25 eV below one group's measured value, and the barrier for holes is 0.63 eV above one group's measured value. This design may miss by another amount.", "this_stack": {"electron_barrier_ev": 1.761, "hole_barrier_ev": 2.92, "r2scan_gap_at_one_k_point_ev": 0.176}, "mean_of_all_stacks": {"electron_barrier_ev": 1.142, "hole_barrier_ev": 3.539, "percent_with_a_gap": 60.0}, "partly_crystallised": false, "strongest_bragg_peak_of_the_cations": 0.182, "mean_atom_of_the_channel_faces": {"bonds_to_insulator_anions": 2.0, "bonds_to_insulator_cations": 0.0, "bonds_along_the_face": 0.0, "share_with_under_four_bonds": 0.0}, "largest_force_left_ev_angstrom": 0.066, "quench_ps": 14.7, "structure_from_learned_potential": {"lattice_angstrom": [[10.99, 0.0, 0.0], [0.0, 10.99, 0.0], [0.0, 0.0, 31.37]], "sites_fractional": [["Si", 0.9812, 0.9796, 0.442], ["Si", 0.2776, 0.2631, 0.441], ["Si", 0.0215, 0.5211, 0.4421], ["Si", 0.2257, 0.7292, 0.4393], ["Si", 0.5242, 0.0226, 0.4384], ["Si", 0.7322, 0.2266, 0.4394], ["Si", 0.4704, 0.4801, 0.438], ["Si", 0.7693, 0.7788, 0.4432], ["Ge", 0.1253, 0.3717, 0.3986], ["Si", 0.3818, 0.1274, 0.3947], ["Ge", 0.1188, 0.8714, 0.3959], ["Si", 0.3683, 0.624, 0.3947], ["Ge", 0.6218, 0.372, 0.3968], ["Si", 0.8776, 0.1233, 0.3965], ["Ge", 0.6259, 0.8737, 0.3958], ["Si", 0.8768, 0.6302, 0.3991], ["Si", 0.0005, 0.2484, 0.3525], ["Ge", 0.2497, 0.0005, 0.3523], ["Si", 0.9963, 0.7478, 0.3508], ["Ge", 0.2473, 0.4973, 0.3502], ["Si", 0.5002, 0.2511, 0.3499], ["Ge", 0.752, 0.0008, 0.3506], ["Si", 0.4986, 0.7477, 0.352], ["Ge", 0.7513, 0.5032, 0.3534], ["Si", 0.1236, 0.1264, 0.3065], ["Si", 0.3764, 0.3736, 0.3065], ["Si", 0.1236, 0.6264, 0.3065], ["Si", 0.3764, 0.8736, 0.3065], ["Si", 0.6236, 0.1264, 0.3065], ["Si", 0.8764, 0.3736, 0.3065], ["Si", 0.6236, 0.6264, 0.3065], ["Si", 0.8764, 0.8736, 0.3065], ["Si", 0.9986, 0.0014, 0.2637], ["Si", 0.2514, 0.2486, 0.2637], ["Si", 0.9986, 0.5014, 0.2637], ["Si", 0.2514, 0.7486, 0.2637], ["Si", 0.4986, 0.0014, 0.2637], ["Si", 0.7514, 0.2486, 0.2637], ["Si", 0.4986, 0.5014, 0.2637], ["Si", 0.7514, 0.7486, 0.2637], ["Ge", 0.1236, 0.3736, 0.2199], ["Si", 0.3764, 0.1264, 0.2199], ["Ge", 0.1236, 0.8736, 0.2199], ["Si", 0.3764, 0.6264, 0.2199], ["Ge", 0.6236, 0.3736, 0.2199], ["Si", 0.8764, 0.1264, 0.2199], ["Ge", 0.6236, 0.8736, 0.2199], ["Si", 0.8764, 0.6264, 0.2199], ["Si", 0.9986, 0.2486, 0.1752], ["Ge", 0.2514, 0.0014, 0.1752], ["Si", 0.9986, 0.7486, 0.1752], ["Ge", 0.2514, 0.5014, 0.1752], ["Si", 0.4986, 0.2486, 0.1752], ["Ge", 0.7514, 0.0014, 0.1752], ["Si", 0.4986, 0.7486, 0.1752], ["Ge", 0.7514, 0.5014, 0.1752], ["Si", 0.1236, 0.1264, 0.1314], ["Si", 0.3764, 0.3736, 0.1314], ["Si", 0.1236, 0.6264, 0.1314], ["Si", 0.3764, 0.8736, 0.1314], ["Si", 0.6236, 0.1264, 0.1314], ["Si", 0.8764, 0.3736, 0.1314], ["Si", 0.6236, 0.6264, 0.1314], ["Si", 0.8764, 0.8736, 0.1314], ["Si", 0.0032, 0.9999, 0.0877], ["Si", 0.2453, 0.2521, 0.0885], ["Si", 0.0005, 0.5046, 0.086], ["Si", 0.2514, 0.7475, 0.0881], ["Si", 0.5041, 0.0008, 0.0881], ["Si", 0.7532, 0.2457, 0.0877], ["Si", 0.5034, 0.5014, 0.0886], ["Si", 0.7529, 0.7475, 0.0866], ["Ge", 0.126, 0.3776, 0.041], ["Si", 0.3754, 0.1289, 0.0484], ["Ge", 0.128, 0.873, 0.0434], ["Si", 0.3853, 0.6311, 0.0457], ["Ge", 0.6277, 0.3734, 0.0447], ["Si", 0.8875, 0.1297, 0.0438], ["Ge", 0.6331, 0.8776, 0.042], ["Si", 0.8829, 0.6339, 0.0401], ["Si", 0.9868, 0.2676, 0.9964], ["Ge", 0.2749, 0.9892, 0.9997], ["Si", 0.9983, 0.7711, 0.9943], ["Ge", 0.2837, 0.4873, 0.9987], ["Si", 0.4794, 0.2646, 0.0051], ["Ge", 0.7899, 0.9848, 0.9958], ["Si", 0.4839, 0.775, 0.0008], ["Ge", 0.7746, 0.4798, 0.9981], ["O", 0.3283, 0.1004, 0.6463], ["O", 0.3427, 0.8293, 0.6525], ["O", 0.7288, 0.5226, 0.9469], ["O", 0.3846, 0.8743, 0.9859], ["Hf", 0.7346, 0.6473, 0.6352], ["Ga", 0.5004, 0.9461, 0.8478], ["Ga", 0.6369, 0.1459, 0.9272], ["Ga", 0.242, 0.688, 0.6588], ["O", 0.298, 0.4443, 0.8044], ["O", 0.2921, 0.9918, 0.5497], ["O", 0.1485, 0.4838, 0.6398], ["Hf", 0.9226, 0.8661, 0.8921], ["Hf", 0.9854, 0.8771, 0.6305], ["O", 0.9769, 0.0511, 0.7845], ["O", 0.4371, 0.2471, 0.803], ["O", 0.1288, 0.6216, 0.4516], ["Hf", 0.6558, 0.0077, 0.6511], ["Ga", 0.6413, 0.7117, 0.9147], ["O", 0.0158, 0.247, 0.5443], ["O", 0.1019, 0.4876, 0.8828], ["O", 0.068, 0.7058, 0.9562], ["O", 0.5729, 0.5726, 0.8869], ["O", 0.1057, 0.7213, 0.628], ["O", 0.6704, 0.6326, 0.6962], ["O", 0.1157, 0.9297, 0.8792], ["Hf", 0.4658, 0.4286, 0.7817], ["O", 0.8809, 0.3627, 0.9827], ["O", 0.2693, 0.5459, 0.9482], ["O", 0.8174, 0.3005, 0.6696], ["O", 0.9443, 0.0733, 0.8868], ["Ga", 0.4442, 0.6576, 0.8625], ["O", 0.3807, 0.369, 0.4604], ["O", 0.205, 0.9851, 0.7487], ["O", 0.98, 0.7703, 0.7599], ["O", 0.5563, 0.0782, 0.8798], ["O", 0.5176, 0.9736, 0.6031], ["O", 0.4766, 0.2057, 0.5665], ["O", 0.2503, 0.2112, 0.4889], ["O", 0.1791, 0.2281, 0.7822], ["Hf", 0.489, 0.7903, 0.6098], ["O", 0.5817, 0.3529, 0.726], ["O", 0.885, 0.7261, 0.6089], ["Ga", 0.9735, 0.5707, 0.8556], ["O", 0.2397, 0.2122, 0.5708], ["O", 0.4414, 0.5404, 0.728], ["O", 0.0553, 0.2565, 0.6376], ["O", 0.1913, 0.2282, 0.869], ["Hf", 0.5964, 0.2021, 0.8334], ["O", 0.4672, 0.9745, 0.4816], ["O", 0.9735, 0.4745, 0.5782], ["O", 0.5151, 0.9696, 0.6903], ["O", 0.5101, 0.5521, 0.4797], ["O", 0.6274, 0.1249, 0.4505], ["Hf", 0.3242, 0.968, 0.6945], ["O", 0.9762, 0.3189, 0.8147], ["O", 0.8922, 0.8427, 0.6911], ["O", 0.3889, 0.3664, 0.986], ["Ga", 0.6921, 0.2355, 0.7057], ["O", 0.3356, 0.9662, 0.8332], ["O", 0.8458, 0.0297, 0.6355], ["O", 0.7594, 0.2913, 0.573], ["O", 0.7502, 0.0388, 0.9448], ["O", 0.0481, 0.5375, 0.8022], ["Hf", 0.1076, 0.3506, 0.5863], ["O", 0.7428, 0.5156, 0.5304], ["O", 0.9867, 0.1125, 0.7063], ["O", 0.29, 0.7065, 0.881], ["Hf", 0.6096, 0.3186, 0.6013], ["Ga", 0.92, 0.1701, 0.655], ["Ga", 0.3814, 0.4806, 0.6047], ["O", 0.9731, 0.4623, 0.4847], ["Ga", 0.0035, 0.5871, 0.6222], ["O", 0.2152, 0.666, 0.7195], ["O", 0.6933, 0.8279, 0.756], ["O", 0.5504, 0.7109, 0.9623], ["Ga", 0.1023, 0.6638, 0.7705], ["O", 0.7011, 0.7391, 0.4863], ["O", 0.6093, 0.6558, 0.5889], ["Hf", 0.0046, 0.2196, 0.7591], ["Hf", 0.1173, 0.1071, 0.9072], ["O", 0.2716, 0.7923, 0.4818], ["O", 0.0256, 0.7179, 0.8724], ["O", 0.8925, 0.5632, 0.6685], ["O", 0.4196, 0.8584, 0.7463], ["O", 0.12, 0.9227, 0.6753], ["O", 0.8736, 0.8815, 0.4544], ["O", 0.2629, 0.4396, 0.5632], ["O", 0.0457, 0.9813, 0.5824], ["Hf", 0.1196, 0.0862, 0.5393], ["Ga", 0.8768, 0.0613, 0.8324], ["O", 0.7693, 0.1874, 0.8201], ["O", 0.8278, 0.2912, 0.7477], ["Hf", 0.3139, 0.1077, 0.7847], ["Ga", 0.6907, 0.4527, 0.8963], ["Ga", 0.3722, 0.8802, 0.515], ["O", 0.5345, 0.8011, 0.8719], ["O", 0.2283, 0.7459, 0.7985], ["Ga", 0.3853, 0.0776, 0.5906], ["O", 0.3741, 0.1395, 0.7258], ["Ga", 0.8811, 0.4292, 0.7049], ["Ga", 0.3424, 0.2474, 0.678], ["O", 0.6502, 0.47, 0.6384], ["O", 0.6259, 0.3887, 0.8143], ["Hf", 0.8611, 0.3805, 0.5293], ["O", 0.382, 0.6261, 0.6302], ["O", 0.7035, 0.0705, 0.7155], ["O", 0.8252, 0.5306, 0.7548], ["O", 0.4609, 0.771, 0.5463], ["Hf", 0.3681, 0.6962, 0.7581], ["O", 0.4948, 0.4356, 0.5619], ["O", 0.4647, 0.6131, 0.806], ["O", 0.4359, 0.3716, 0.6481], ["O", 0.049, 0.0292, 0.484], ["Hf", 0.6098, 0.6273, 0.5247], ["Ga", 0.2243, 0.8394, 0.8497], ["Hf", 0.3616, 0.3089, 0.533], ["O", 0.9162, 0.8864, 0.9745], ["Ga", 0.1544, 0.3548, 0.6796], ["Hf", 0.8085, 0.3971, 0.8002], ["O", 0.5392, 0.1764, 0.9708], ["Ga", 0.5569, 0.4843, 0.688], ["O", 0.789, 0.2824, 0.4814], ["O", 0.7931, 0.7593, 0.913], ["O", 0.0468, 0.2033, 0.9563], ["Hf", 0.0256, 0.9398, 0.7305], ["Hf", 0.8065, 0.7192, 0.7312], ["O", 0.5498, 0.0319, 0.7976], ["O", 0.8316, 0.905, 0.8416], ["Ga", 0.5909, 0.9561, 0.7447], ["O", 0.6555, 0.8186, 0.6409], ["O", 0.649, 0.2891, 0.8929], ["O", 0.8232, 0.4934, 0.8576], ["O", 0.0371, 0.3765, 0.7205], ["O", 0.6145, 0.1882, 0.6472], ["Ga", 0.1625, 0.6264, 0.9143], ["O", 0.236, 0.0407, 0.9493], ["Hf", 0.1534, 0.3723, 0.8327]]}, "structure_after_r2scan": {"lattice_angstrom": [[10.99, 0.0, 0.0], [0.0, 10.99, 0.0], [0.0, 0.0, 31.37]], "sites_fractional": [["Si", 0.9774, 0.9783, 0.442], ["Si", 0.2739, 0.2637, 0.4409], ["Si", 0.016, 0.5195, 0.443], ["Si", 0.2215, 0.7264, 0.4395], ["Si", 0.519, 0.0224, 0.439], ["Si", 0.7289, 0.2241, 0.4397], ["Si", 0.4659, 0.4809, 0.4383], ["Si", 0.7656, 0.7778, 0.4434], ["Ge", 0.1207, 0.3705, 0.3987], ["Si", 0.3776, 0.1273, 0.3946], ["Ge", 0.1175, 0.8722, 0.3956], ["Si", 0.3661, 0.6239, 0.3943], ["Ge", 0.62, 0.3736, 0.3975], ["Si", 0.8755, 0.1228, 0.3963], ["Ge", 0.6216, 0.8728, 0.3958], ["Si", 0.8729, 0.6288, 0.399], ["Si", 0.9985, 0.2469, 0.3523], ["Ge", 0.2489, 0.9996, 0.3519], ["Si", 0.9947, 0.7466, 0.3516], ["Ge", 0.2453, 0.4957, 0.3508], ["Si", 0.4994, 0.2505, 0.3508], ["Ge", 0.7505, 0.9993, 0.3511], ["Si", 0.4969, 0.7466, 0.3518], ["Ge", 0.75, 0.5021, 0.3531], ["Si", 0.1236, 0.1264, 0.3065], ["Si", 0.3764, 0.3736, 0.3065], ["Si", 0.1236, 0.6264, 0.3065], ["Si", 0.3764, 0.8736, 0.3065], ["Si", 0.6236, 0.1264, 0.3065], ["Si", 0.8764, 0.3736, 0.3065], ["Si", 0.6236, 0.6264, 0.3065], ["Si", 0.8764, 0.8736, 0.3065], ["Si", 0.9986, 0.0014, 0.2637], ["Si", 0.2514, 0.2486, 0.2637], ["Si", 0.9986, 0.5014, 0.2637], ["Si", 0.2514, 0.7486, 0.2637], ["Si", 0.4986, 0.0014, 0.2637], ["Si", 0.7514, 0.2486, 0.2637], ["Si", 0.4986, 0.5014, 0.2637], ["Si", 0.7514, 0.7486, 0.2637], ["Ge", 0.1236, 0.3736, 0.2199], ["Si", 0.3764, 0.1264, 0.2199], ["Ge", 0.1236, 0.8736, 0.2199], ["Si", 0.3764, 0.6264, 0.2199], ["Ge", 0.6236, 0.3736, 0.2199], ["Si", 0.8764, 0.1264, 0.2199], ["Ge", 0.6236, 0.8736, 0.2199], ["Si", 0.8764, 0.6264, 0.2199], ["Si", 0.9986, 0.2486, 0.1752], ["Ge", 0.2514, 0.0014, 0.1752], ["Si", 0.9986, 0.7486, 0.1752], ["Ge", 0.2514, 0.5014, 0.1752], ["Si", 0.4986, 0.2486, 0.1752], ["Ge", 0.7514, 0.0014, 0.1752], ["Si", 0.4986, 0.7486, 0.1752], ["Ge", 0.7514, 0.5014, 0.1752], ["Si", 0.1236, 0.1264, 0.1314], ["Si", 0.3764, 0.3736, 0.1314], ["Si", 0.1236, 0.6264, 0.1314], ["Si", 0.3764, 0.8736, 0.1314], ["Si", 0.6236, 0.1264, 0.1314], ["Si", 0.8764, 0.3736, 0.1314], ["Si", 0.6236, 0.6264, 0.1314], ["Si", 0.8764, 0.8736, 0.1314], ["Si", 0.003, 0.9981, 0.0874], ["Si", 0.2462, 0.2505, 0.0892], ["Si", 0.0013, 0.5038, 0.0861], ["Si", 0.2502, 0.7477, 0.0877], ["Si", 0.5047, 0.9998, 0.0886], ["Si", 0.7526, 0.2453, 0.0885], ["Si", 0.5033, 0.5016, 0.0891], ["Si", 0.7525, 0.7477, 0.0866], ["Ge", 0.126, 0.374, 0.0416], ["Si", 0.3746, 0.1259, 0.0493], ["Ge", 0.1261, 0.8721, 0.0412], ["Si", 0.3847, 0.6299, 0.0457], ["Ge", 0.6269, 0.3725, 0.0458], ["Si", 0.8827, 0.1267, 0.0443], ["Ge", 0.6306, 0.8763, 0.0418], ["Si", 0.8808, 0.632, 0.0399], ["Si", 0.9819, 0.2651, 0.9993], ["Ge", 0.2743, 0.9919, 0.9997], ["Si", 0.992, 0.7677, 0.9934], ["Ge", 0.2877, 0.4797, 0.0013], ["Si", 0.4818, 0.26, 0.0073], ["Ge", 0.7839, 0.9843, 0.9957], ["Si", 0.4803, 0.7753, 0.0012], ["Ge", 0.7718, 0.4777, 0.9995], ["O", 0.3113, 0.0931, 0.6466], ["O", 0.3281, 0.8253, 0.6536], ["O", 0.7198, 0.5162, 0.9487], ["O", 0.3814, 0.8748, 0.9858], ["Hf", 0.7205, 0.6466, 0.636], ["Ga", 0.4772, 0.9476, 0.8498], ["Ga", 0.63, 0.1409, 0.9269], ["Ga", 0.2272, 0.6842, 0.66], ["O", 0.2768, 0.4445, 0.8038], ["O", 0.2799, 0.9903, 0.5497], ["O", 0.1335, 0.4811, 0.6407], ["Hf", 0.9053, 0.8743, 0.893], ["Hf", 0.969, 0.8745, 0.6317], ["O", 0.9574, 0.0503, 0.7852], ["O", 0.4184, 0.2475, 0.804], ["O", 0.1237, 0.6199, 0.4512], ["Hf", 0.6392, 0.0037, 0.6532], ["Ga", 0.6308, 0.7161, 0.9132], ["O", 0.0024, 0.2446, 0.5452], ["O", 0.084, 0.498, 0.884], ["O", 0.0557, 0.7046, 0.9528], ["O", 0.5611, 0.5729, 0.888], ["O", 0.0899, 0.7185, 0.6296], ["O", 0.6591, 0.6341, 0.698], ["O", 0.102, 0.9305, 0.8858], ["Hf", 0.4467, 0.428, 0.7831], ["O", 0.8801, 0.363, 0.9845], ["O", 0.2673, 0.5318, 0.9497], ["O", 0.8018, 0.2985, 0.6702], ["O", 0.9373, 0.0844, 0.8863], ["Ga", 0.4298, 0.6564, 0.8648], ["O", 0.3757, 0.3698, 0.4589], ["O", 0.1866, 0.9835, 0.7495], ["O", 0.9643, 0.7712, 0.7614], ["O", 0.5388, 0.0787, 0.881], ["O", 0.5023, 0.9693, 0.605], ["O", 0.4643, 0.1998, 0.5666], ["O", 0.2433, 0.2128, 0.4884], ["O", 0.1622, 0.2257, 0.7839], ["Hf", 0.4742, 0.7855, 0.6104], ["O", 0.5668, 0.3519, 0.7268], ["O", 0.8699, 0.7239, 0.609], ["Ga", 0.956, 0.583, 0.8572], ["O", 0.2263, 0.21, 0.5713], ["O", 0.4272, 0.5413, 0.7293], ["O", 0.0402, 0.2542, 0.6381], ["O", 0.1767, 0.2378, 0.8713], ["Hf", 0.5776, 0.2035, 0.8346], ["O", 0.4614, 0.9736, 0.4818], ["O", 0.9601, 0.4724, 0.5784], ["O", 0.4989, 0.9663, 0.6924], ["O", 0.5022, 0.5546, 0.4799], ["O", 0.6244, 0.1223, 0.45], ["Hf", 0.3069, 0.9636, 0.6956], ["O", 0.959, 0.3166, 0.8155], ["O", 0.8737, 0.8393, 0.6918], ["O", 0.3919, 0.3605, 0.9869], ["Ga", 0.6779, 0.2341, 0.707], ["O", 0.3119, 0.9642, 0.8353], ["O", 0.8301, 0.0267, 0.6369], ["O", 0.7419, 0.2974, 0.5737], ["O", 0.7423, 0.0278, 0.943], ["O", 0.0287, 0.5365, 0.8038], ["Hf", 0.0944, 0.3487, 0.587], ["O", 0.7332, 0.5163, 0.5282], ["O", 0.9708, 0.1116, 0.7071], ["O", 0.2738, 0.7023, 0.8833], ["Hf", 0.5914, 0.3166, 0.6035], ["Ga", 0.9044, 0.1683, 0.6556], ["Ga", 0.3656, 0.4761, 0.6053], ["O", 0.9665, 0.4608, 0.4854], ["Ga", 0.9888, 0.5846, 0.6228], ["O", 0.1987, 0.6653, 0.7207], ["O", 0.6769, 0.8289, 0.758], ["O", 0.5455, 0.7132, 0.9619], ["Ga", 0.0844, 0.663, 0.7728], ["O", 0.6952, 0.7416, 0.4862], ["O", 0.5984, 0.6529, 0.5889], ["Hf", 0.9887, 0.2189, 0.7601], ["Hf", 0.1102, 0.111, 0.909], ["O", 0.2647, 0.7914, 0.4818], ["O", 0.0029, 0.7385, 0.8628], ["O", 0.8765, 0.558, 0.6681], ["O", 0.3998, 0.8563, 0.7482], ["O", 0.1021, 0.92, 0.6761], ["O", 0.8707, 0.8794, 0.4536], ["O", 0.2478, 0.4375, 0.563], ["O", 0.031, 0.9799, 0.5835], ["Hf", 0.106, 0.0836, 0.5409], ["Ga", 0.8608, 0.0713, 0.834], ["O", 0.7504, 0.194, 0.8199], ["O", 0.8125, 0.2928, 0.7483], ["Hf", 0.2974, 0.106, 0.7858], ["Ga", 0.6784, 0.452, 0.898], ["Ga", 0.3635, 0.881, 0.5152], ["O", 0.5178, 0.8016, 0.8724], ["O", 0.2102, 0.744, 0.8007], ["Ga", 0.3725, 0.0741, 0.5916], ["O", 0.3554, 0.1365, 0.7263], ["Ga", 0.866, 0.4278, 0.7063], ["Ga", 0.3239, 0.2414, 0.6773], ["O", 0.6267, 0.4698, 0.6408], ["O", 0.6068, 0.3902, 0.8152], ["Hf", 0.8495, 0.3795, 0.5305], ["O", 0.3664, 0.6224, 0.6303], ["O", 0.6862, 0.0693, 0.7172], ["O", 0.8093, 0.5302, 0.7556], ["O", 0.4513, 0.7719, 0.5466], ["Hf", 0.3485, 0.6947, 0.7603], ["O", 0.4807, 0.4317, 0.5622], ["O", 0.445, 0.6107, 0.8082], ["O", 0.4123, 0.3532, 0.643], ["O", 0.0428, 0.0272, 0.4843], ["Hf", 0.6023, 0.6296, 0.5248], ["Ga", 0.1961, 0.8323, 0.8531], ["Hf", 0.35, 0.3065, 0.5344], ["O", 0.9072, 0.8819, 0.9741], ["Ga", 0.1378, 0.3517, 0.6804], ["Hf", 0.7911, 0.3972, 0.8021], ["O", 0.5473, 0.1714, 0.9742], ["Ga", 0.5555, 0.4936, 0.6938], ["O", 0.7844, 0.278, 0.482], ["O", 0.7864, 0.7501, 0.9102], ["O", 0.0384, 0.1984, 0.9589], ["Hf", 0.01, 0.9397, 0.7318], ["Hf", 0.7925, 0.7214, 0.7341], ["O", 0.5263, 0.0331, 0.7989], ["O", 0.8014, 0.9221, 0.8462], ["Ga", 0.5734, 0.9565, 0.7469], ["O", 0.6382, 0.8142, 0.6423], ["O", 0.6361, 0.2875, 0.8935], ["O", 0.8093, 0.4949, 0.8584], ["O", 0.0227, 0.3757, 0.7214], ["O", 0.6, 0.1833, 0.6479], ["Ga", 0.1609, 0.615, 0.9188], ["O", 0.2374, 0.0492, 0.9498], ["Hf", 0.133, 0.3759, 0.8337]]}, "definitions": "The barrier for holes is the channel's valence edge less the insulator's, and that for electrons is the insulator's conduction edge less the channel's. By our own rule, the glass's valence edge passes over one filled level for every 20 anions, which in oxides usually puts it 0.2 to 0.7 eV under the highest, and with nitrogen can put it further. Its conduction edge passes over up to as many empty levels that are spread over fewer than ten atoms.", "run_times": ["r²SCAN and HSE06 on the channel's crystal in our DFT code (8 atoms): 120 s on 16 vCPUs (Intel Xeon).", "melt, quench and vibrations of the glass with PET-MAD, 6 runs (110 atoms): 1,076 to 1,685 s each on 4 vCPUs (Intel Xeon).", "r²SCAN relaxation of the glass in our DFT code, 6 runs (110 atoms): 216 to 539 s each on 16 vCPUs (AMD EPYC).", "levels of the glass in our DFT code, once with HSE06 and twice with dielectric-dependent PBE0, 6 runs (110 atoms): 463 to 854 s each on 16 vCPUs (AMD EPYC, Intel Xeon).", "melt and quench of the insulator on the channel with PET-MAD, 10 runs (225 atoms): 905 to 1,624 s each on 16 vCPUs (AMD EPYC, Intel Xeon).", "r²SCAN relaxation of the stack in our DFT code, 10 runs (225 atoms): 192 to 429 s each on 16 vCPUs (AMD EPYC, Intel Xeon)."]}